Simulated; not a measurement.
{"series": "Permittivity and gap: rock-salt MgO with n times 1 Be for Mg, with its cations in a quasi-random order, as a (001) film at 0% biaxial strain", "what_changes": "the share", "about": "These values are gathered from the members' own records, and the series may have further members that aren't given here. A pair of members is compared in the methods that have both. The methods disagree on it if two put it in opposite orders, each by more than any stated margin, and it's otherwise too close to tell if one is within that margin. Signs are counted likewise. A percentage is null where the mean size is within the margin. Agreement between methods doesn't show that they're right.", "quantities": [{"quantity": "1000 over the static permittivity normal to the film", "methods_and_checks": [{"for": ["n = 0"], "about": "DFT in VASP at 0 K, in small ordered cells, from structures that the learned potential PET-MAD proposed. Each functional has its own relaxations. Of the checks against measurements that bear on such cells, r²SCAN+rVV10 passed 2 and missed 1, as the members' records say. Measured films of about Mg₁₃Be₃O₁₆ have a permittivity of 18 (Lee and others), nearly twice MgO's, which this method misses: r²SCAN+rVV10 gives about 9.6, against MgO's 9.5."}, {"for": ["n = 1 in 16 formula units, Mg₁₅BeO₁₆", "n = 2 in 16 formula units, Mg₁₄Be₂O₁₆", "n = 4 in 16 formula units, Mg₁₂Be₄O₁₆"], "about": "DFT in VASP at 0 K, in small ordered cells, from structures that the learned potential PET-MAD proposed. Each functional has its own relaxations. Of the checks against measurements that bear on such cells, r²SCAN+rVV10 passed 2 and missed 2, as the members' records say. It missed the check of changes with doping and alloying. A doped cell is one arrangement in one shape of cell, either of which can decide the sign of a change. Measured films of about Mg₁₃Be₃O₁₆ have a permittivity of 18 (Lee and others), nearly twice MgO's, which this method misses: r²SCAN+rVV10 gives about 9.6, against MgO's 9.5."}], "members": [{"member": "n = 0", "r²SCAN+rVV10": 105.9, "PBEsol": 99.0, "LDA": 106.2}, {"member": "n = 1 in 16 formula units, Mg₁₅BeO₁₆", "note": "By formal charges, its ions' shifts give a polarisation in µC/cm² of 11.3 in r²SCAN+rVV10, 11 in PBEsol and 10.5 in the LDA.", "r²SCAN+rVV10": 102.0, "PBEsol": 95.4, "LDA": 100.4}, {"member": "n = 2 in 16 formula units, Mg₁₄Be₂O₁₆", "note": "By formal charges, its ions' shifts give a polarisation in µC/cm² of 19.7 in r²SCAN+rVV10, 19.2 in PBEsol and 18.8 in the LDA.", "r²SCAN+rVV10": 106.0, "PBEsol": 99.3, "LDA": 104.3}, {"member": "n = 4 in 16 formula units, Mg₁₂Be₄O₁₆", "note": "As the cell repeats, its added Be atoms form endless rows of sites under 4 Å apart. By formal charges, its ions' shifts give a polarisation in µC/cm² of 51.8 in r²SCAN+rVV10, 50.6 in PBEsol and 49.7 in the LDA.", "r²SCAN+rVV10": 100.8, "PBEsol": 94.7, "LDA": 100.0}], "agreement": {"margin": 0.8, "all methods": {"on_each_member's_sign": {"agree": 4, "disagree": 0}, "on_each_pair's_order": {"agree": 4, "disagree": 0, "too_close_to_tell": 2}}, "PBEsol against r²SCAN+rVV10": {"on_each_member's_sign": {"agree": 4, "disagree": 0}, "on_each_pair's_order": {"agree": 4, "disagree": 0, "too_close_to_tell": 2}, "mean_difference": -6.57, "mean_absolute_difference_as_percent_of_the_mean_size": 6.3, "mean_absolute_difference_in_changes_between_members_as_percent_of_their_mean_size": 12.8}, "LDA against r²SCAN+rVV10": {"on_each_member's_sign": {"agree": 4, "disagree": 0}, "on_each_pair's_order": {"agree": 4, "disagree": 0, "too_close_to_tell": 2}, "mean_difference": -0.95, "mean_absolute_difference_as_percent_of_the_mean_size": 1.1, "mean_absolute_difference_in_changes_between_members_as_percent_of_their_mean_size": 34.9}}}, {"quantity": "1000 over the mean static permittivity", "methods_and_checks": [{"for": ["n = 0"], "about": "DFT in VASP at 0 K, in small ordered cells, from structures that the learned potential PET-MAD proposed. Each functional has its own relaxations. Of the checks against measurements that bear on such cells, r²SCAN+rVV10 passed 2 and missed 1, as the members' records say. Measured films of about Mg₁₃Be₃O₁₆ have a permittivity of 18 (Lee and others), nearly twice MgO's, which this method misses: r²SCAN+rVV10 gives about 9.6, against MgO's 9.5."}, {"for": ["n = 1 in 16 formula units, Mg₁₅BeO₁₆", "n = 2 in 16 formula units, Mg₁₄Be₂O₁₆", "n = 4 in 16 formula units, Mg₁₂Be₄O₁₆"], "about": "DFT in VASP at 0 K, in small ordered cells, from structures that the learned potential PET-MAD proposed. Each functional has its own relaxations. Of the checks against measurements that bear on such cells, r²SCAN+rVV10 passed 2 and missed 2, as the members' records say. It missed the check of changes with doping and alloying. A doped cell is one arrangement in one shape of cell, either of which can decide the sign of a change. Measured films of about Mg₁₃Be₃O₁₆ have a permittivity of 18 (Lee and others), nearly twice MgO's, which this method misses: r²SCAN+rVV10 gives about 9.6, against MgO's 9.5."}], "members": [{"member": "n = 0", "r²SCAN+rVV10": 105.8, "PBEsol": 99.0, "LDA": 106.2}, {"member": "n = 1 in 16 formula units, Mg₁₅BeO₁₆", "note": "By formal charges, its ions' shifts give a polarisation in µC/cm² of 11.3 in r²SCAN+rVV10, 11 in PBEsol and 10.5 in the LDA.", "r²SCAN+rVV10": 102.0, "PBEsol": 95.4, "LDA": 100.4}, {"member": "n = 2 in 16 formula units, Mg₁₄Be₂O₁₆", "note": "By formal charges, its ions' shifts give a polarisation in µC/cm² of 19.7 in r²SCAN+rVV10, 19.2 in PBEsol and 18.8 in the LDA.", "r²SCAN+rVV10": 103.0, "PBEsol": 96.7, "LDA": 101.6}, {"member": "n = 4 in 16 formula units, Mg₁₂Be₄O₁₆", "note": "As the cell repeats, its added Be atoms form endless rows of sites under 4 Å apart. By formal charges, its ions' shifts give a polarisation in µC/cm² of 51.8 in r²SCAN+rVV10, 50.6 in PBEsol and 49.7 in the LDA.", "r²SCAN+rVV10": 104.1, "PBEsol": 97.8, "LDA": 102.0}], "agreement": {"margin": 0.8, "all methods": {"on_each_member's_sign": {"agree": 4, "disagree": 0}, "on_each_pair's_order": {"agree": 5, "disagree": 0, "too_close_to_tell": 1}}, "PBEsol against r²SCAN+rVV10": {"on_each_member's_sign": {"agree": 4, "disagree": 0}, "on_each_pair's_order": {"agree": 6, "disagree": 0}, "mean_difference": -6.5, "mean_absolute_difference_as_percent_of_the_mean_size": 6.3, "mean_absolute_difference_in_changes_between_members_as_percent_of_their_mean_size": 14.4}, "LDA against r²SCAN+rVV10": {"on_each_member's_sign": {"agree": 4, "disagree": 0}, "on_each_pair's_order": {"agree": 5, "disagree": 0, "too_close_to_tell": 1}, "mean_difference": -1.17, "mean_absolute_difference_as_percent_of_the_mean_size": 1.3, "mean_absolute_difference_in_changes_between_members_as_percent_of_their_mean_size": 61.6}}}, {"quantity": "the permittivity between fields of ±1 MV/cm normal to the film", "methods_and_checks": [{"for": ["n = 0"], "about": "DFT in VASP at 0 K, in small ordered cells, from structures that the learned potential PET-MAD proposed. Each functional has its own relaxations. For such cells it has no check against measurements."}, {"for": ["n = 1 in 16 formula units, Mg₁₅BeO₁₆", "n = 2 in 16 formula units, Mg₁₄Be₂O₁₆", "n = 4 in 16 formula units, Mg₁₂Be₄O₁₆"], "about": "DFT in VASP at 0 K, in small ordered cells, from structures that the learned potential PET-MAD proposed. Each functional has its own relaxations. For such cells it has no check against measurements. A doped cell is one arrangement in one shape of cell, either of which can decide the sign of a change."}], "members": [{"member": "n = 0", "r²SCAN+rVV10": 9.41, "PBEsol": 10.1, "LDA": 9.43}, {"member": "n = 1 in 16 formula units, Mg₁₅BeO₁₆", "r²SCAN+rVV10": 9.8, "PBEsol": 10.5, "LDA": 9.95}, {"member": "n = 2 in 16 formula units, Mg₁₄Be₂O₁₆", "r²SCAN+rVV10": 9.45, "PBEsol": 10.1, "LDA": 9.58}, {"member": "n = 4 in 16 formula units, Mg₁₂Be₄O₁₆", "note": "As the cell repeats, its added Be atoms form endless rows of sites under 4 Å apart.", "r²SCAN+rVV10": 9.91, "PBEsol": 10.6, "LDA": 9.98}], "agreement": {"margin": 0.3, "all methods": {"on_each_member's_sign": {"agree": 4, "disagree": 0}, "on_each_pair's_order": {"agree": 4, "disagree": 0, "too_close_to_tell": 2}}, "PBEsol against r²SCAN+rVV10": {"on_each_member's_sign": {"agree": 4, "disagree": 0}, "on_each_pair's_order": {"agree": 4, "disagree": 0, "too_close_to_tell": 2}, "mean_difference": 0.682, "mean_absolute_difference_as_percent_of_the_mean_size": 7.1, "mean_absolute_difference_in_changes_between_members_as_percent_of_their_mean_size": 8.1}, "LDA against r²SCAN+rVV10": {"on_each_member's_sign": {"agree": 4, "disagree": 0}, "on_each_pair's_order": {"agree": 4, "disagree": 0, "too_close_to_tell": 2}, "mean_difference": 0.0925, "mean_absolute_difference_as_percent_of_the_mean_size": 1.0, "mean_absolute_difference_in_changes_between_members_as_percent_of_their_mean_size": 24.3}}}, {"quantity": "the gap, in eV", "methods_and_checks": [{"for": ["n = 0"], "about": "DFT in VASP at 0 K, in small ordered cells, from structures that the learned potential PET-MAD proposed. Each functional has its own relaxations, but for the hybrids and any G₀W₀, which are on the r²SCAN+rVV10 structures. Of the checks against measurements that bear on such cells, HSE06 passed 1 and missed none, as the members' records say."}, {"for": ["n = 1 in 16 formula units, Mg₁₅BeO₁₆", "n = 2 in 16 formula units, Mg₁₄Be₂O₁₆", "n = 4 in 16 formula units, Mg₁₂Be₄O₁₆"], "about": "DFT in VASP at 0 K, in small ordered cells, from structures that the learned potential PET-MAD proposed. Each functional has its own relaxations, but for the hybrids and any G₀W₀, which are on the r²SCAN+rVV10 structures. Of the checks against measurements that bear on such cells, HSE06 passed 1 and missed none, as the members' records say. A doped cell is one arrangement in one shape of cell, either of which can decide the sign of a change."}], "members": [{"member": "n = 0", "r²SCAN+rVV10": 5.75, "PBEsol": 4.65, "LDA": 5.05, "HSE06": 6.66, "dielectric-dependent hybrid": 8.11, "G₀W₀": 7.8}, {"member": "n = 1 in 16 formula units, Mg₁₅BeO₁₆", "r²SCAN+rVV10": 5.59, "PBEsol": 4.53, "LDA": 4.93, "HSE06": 6.52, "dielectric-dependent hybrid": 7.93}, {"member": "n = 2 in 16 formula units, Mg₁₄Be₂O₁₆", "r²SCAN+rVV10": 5.5, "PBEsol": 4.46, "LDA": 4.85, "HSE06": 6.44, "dielectric-dependent hybrid": 7.84}, {"member": "n = 4 in 16 formula units, Mg₁₂Be₄O₁₆", "note": "As the cell repeats, its added Be atoms form endless rows of sites under 4 Å apart.", "r²SCAN+rVV10": 5.51, "PBEsol": 4.5, "LDA": 4.85, "HSE06": 6.49, "dielectric-dependent hybrid": 7.9}], "agreement": {"margin": 0.02, "all methods": {"on_each_member's_sign": {"agree": 4, "disagree": 0}, "on_each_pair's_order": {"agree": 5, "disagree": 0, "too_close_to_tell": 1}}, "PBEsol against r²SCAN+rVV10": {"on_each_member's_sign": {"agree": 4, "disagree": 0}, "on_each_pair's_order": {"agree": 5, "disagree": 0, "too_close_to_tell": 1}, "mean_difference": -1.05, "mean_absolute_difference_as_percent_of_the_mean_size": 18.8, "mean_absolute_difference_in_changes_between_members_as_percent_of_their_mean_size": 34.9}, "LDA against r²SCAN+rVV10": {"on_each_member's_sign": {"agree": 4, "disagree": 0}, "on_each_pair's_order": {"agree": 5, "disagree": 0, "too_close_to_tell": 1}, "mean_difference": -0.668, "mean_absolute_difference_as_percent_of_the_mean_size": 11.9, "mean_absolute_difference_in_changes_between_members_as_percent_of_their_mean_size": 18.1}, "HSE06 against r²SCAN+rVV10": {"on_each_member's_sign": {"agree": 4, "disagree": 0}, "on_each_pair's_order": {"agree": 5, "disagree": 0, "too_close_to_tell": 1}, "mean_difference": 0.94, "mean_absolute_difference_as_percent_of_the_mean_size": 16.8, "mean_absolute_difference_in_changes_between_members_as_percent_of_their_mean_size": 26.5}, "dielectric-dependent hybrid against r²SCAN+rVV10": {"on_each_member's_sign": {"agree": 4, "disagree": 0}, "on_each_pair's_order": {"agree": 5, "disagree": 0, "too_close_to_tell": 1}, "mean_difference": 2.36, "mean_absolute_difference_as_percent_of_the_mean_size": 42.2, "mean_absolute_difference_in_changes_between_members_as_percent_of_their_mean_size": 20.5}}}]}